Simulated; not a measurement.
{"formula": "C6H2PO2F5", "space_group": "P2_1", "property": "point defect", "of": {"defect": "O vacancy", "site": ["O", "2a", 0.2561, 0.1721, 0.0327]}, "method": {"name": "HSE06 supercell at one k-point, with the atoms held where r²SCAN+rVV10 left them after a search in PBEsol, and corrected for its size", "program": "VASP 6.6.1, with our DFT code for the band gap and the permittivities, and pydefect 0.10.1 for the correction", "known_error": "Seven anion vacancies' levels were 0.5 eV from measured ones on average."}, "notes": ["Only the nearest neighbours are listed, so longer bonds may be left out.", "The remaining notes are on the crystal's structure and ground state.", "In a crystal of molecules, the gap in r²SCAN+rVV10 was typically 35 to 45% narrower than by G₀W₀ in our tests."], "caution": "Some of these results are doubtful; see the notes after them.", "values": {"host_band_gap_eV": 5.04, "stable_charges": [1, 0], "transition_levels": [{"charges": "+1/0", "above_valence_band_eV": 0.51, "below_conduction_band_eV": 4.53}]}, "structure": {"cell": {"a": 5.934, "b": 5.814, "c": 10.704, "beta": 93.9}, "sites": [["C", "2a", 0.0971, 0, 0.3838], ["C", "2a", 0.1105, 0.1921, 0.7899], ["C", "2a", 0.1014, 0.6468, 0.2688], ["C", "2a", 0.116, 0.5479, 0.671], ["C", "2a", 0.216, 0.3946, 0.7565], ["C", "2a", 0.2062, 0.7979, 0.3543], ["H", "2a", 0.1, 0.2289, 0.0557], ["H", "2a", 0.472, 0.0007, 0.8872], ["P", "2a", 0.2457, 0.0184, 0.9137], ["O", "2a", 0.1363, 0.7888, 0.9229], ["O", "2a", 0.2561, 0.1721, 0.0327], ["F", "2a", 0.1966, 0.1471, 0.4644], ["F", "2a", 0.2199, 0.7426, 0.643], ["F", "2a", 0.214, 0.455, 0.244], ["F", "2a", 0.42, 0.4458, 0.8088], ["F", "2a", 0.4102, 0.7513, 0.4072]], "relaxed_in": "r²SCAN+rVV10", "starting_structure": "a calculated one from the Materials Cloud three-dimensional crystals database, as copied in the data set Massive Atomic Diversity"}, "ground_state": {"method": "r²SCAN+rVV10", "program": "our DFT code", "energy_above_hull_meV_per_atom": 462, "magnetic_order": "none"}, "notes_on_the_results": {"notes": ["Charges from +2 to −2 were calculated, in a supercell of 128 atoms whose images lie 11.9 Å apart. There, at one mean-value k-point, away from Γ, VASP relaxed nine defect structures with PBEsol, and then, with r²SCAN+rVV10, the best at each charge that the defect held. A relaxation stops, often at its first step in the second functional, once it is predicted to gain under 4 meV more in the first or 8 meV in the second, and that gain is counted. One that runs out of steps may have up to 50 meV left. The size correction (after Kumagai and Oba) uses a static permittivity of 2.8 to 3.5 by axis. Of two sites it is on the one that is lowest at a charge of 0, by 0.07 eV in PBEsol. Its other charges were started only there, and on another site its levels may differ.", "VASP then ran HSE06 on three of the defect's structures and on the perfect cell, with the atoms held. Those are the states that were stable in r²SCAN or might become so, and the hybrid hasn't tested any other charge. The valence-band top is the perfect cell's highest level, moved by r²SCAN's step from its k-point to the true top, and the gap of 5.0 eV is HSE06's by our DFT code.", "As the Fermi level rises through the gap, the defect's charge goes from +1 to 0. (+1/0) lies 0.51 eV above the valence-band top and 4.53 eV below the conduction-band bottom. No negative state was found to be stable in the gap.", "Counting from the valence-band top, the study from r²SCAN+rVV10's energies, in the same gap, has (+1/0) at 0.51 eV.", "At a charge of 0, one H atom nearby moves 1.2 Å, into the empty site, and then has 1 P at 1.40 Å. At a charge of +1, with one unpaired electron and 69% of the atoms' spin on one P and one O, its nearest H (at first 1.03 Å away) moves about 0.65 Å outwards.", "In the study in r²SCAN, the last hole at a charge of +1 is bound hardly more deeply, if at all, than one that traps itself in the perfect crystal, which gains 0.43 eV with its self-interaction avoided. So it may belong or pass to the host, and that charge may not be stable. HSE06 often makes so wide a gap too narrow, by a few tenths of an eV or, in the widest, by over 2 eV, so levels may lie further from one edge or both than is given, and one just inside the true gap may be missed."]}, "run_times": {"this_property": ["Our DFT code, r²SCAN single point (32 atoms, 36 k-points): 25 s on 4 vCPUs (AMD EPYC).", "Our DFT code, r²SCAN single point (32 atoms, 120 k-points): 19 s on 16 vCPUs (AMD EPYC).", "Our DFT code, r²SCAN single point with band energies, 3 runs (32 atoms): from 14 s (36 k-points, bands at 28 k-points) to 31 s (36 k-points, bands at 85 k-points) on 16 vCPUs, summing to 60 s.", "Our DFT code, HSE06 single point with band energies (32 atoms, 18 k-points, bands at 3 k-points): 2.2 min on 16 vCPUs (Intel Xeon).", "Our DFT code, r²SCAN DFPT Γ-point phonons, permittivity and Born charges with their ground state (32 atoms, 36 k-points, further k-points of its own for the field's response): 2.4 min on 16 vCPUs (Intel Xeon).", "pydefect, finite-size charge corrections, 11 runs: 2 to 3 s each on 4 vCPUs, summing to 28 s.", "Its runs, timed or not, include those on the perfect crystal, and the semilocal search for the defect's structures."]}}